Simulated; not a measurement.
{"formula": "C19H13ClO", "space_group": "Pc", "property": "orbital make-up of the electronic states", "method": {"name": "r²SCAN+rVV10, with Löwdin's projections of the states", "program": "our DFT code", "known_error": "In our tests on 61 crystals, our DFT code and VASP agreed within 0.05 eV on a centre and 1 point on a share nine times in ten, but another choice of orbitals often changes a share by 10 to 60% of itself, and typically moves a centre by 0.1 eV, or by 0.3 for an early metal's d and 0.7 for a metal's p."}, "notes": ["Our DFT code projects the states on free atoms' orbitals, made orthogonal by Löwdin's method, and our own script averages over energy, so counts and shares are approximate.", "A shell's centre is the mean energy of the middle 80% of its filled states, over all its element's atoms, and its marks are the means around their 10% and 90% points. Its count includes its share of the bonds, so a formally empty shell has one too.", "What a shell has below the lowest energy that is counted, as in the 2s bands of N, O and F, is left out, so its count can be short.", "Energies are from the valence-band top, and states are counted down to −12 eV. A shell may have gaps between its marks, so its centre is a mean and needn't be a level. Weight in a distant band can pull a mark far out, and the centre too.", "The shares of the highest filled and the lowest empty state are means over any states that are degenerate with them. Those within 0.3 eV can differ, since a flatter band nearby can outweigh that state.", "The rest of the states lies in shells that aren't named, such as most elements' outer s, or in no orbital, as between the atoms.", "The remaining notes are on the crystal's structure and ground state.", "In a crystal of molecules, the gap in r²SCAN+rVV10 was typically 35 to 45% narrower than by G₀W₀ in our tests."], "values": {"filled_shells": {"C 2p": {"electrons_per_atom": 2.8, "centre_eV": -4.81, "lower_mark_eV": -9.5, "upper_mark_eV": -1.0}, "H 1s": {"electrons_per_atom": 0.7, "centre_eV": -5.85, "lower_mark_eV": -9.9, "upper_mark_eV": -3.1}, "O 2p": {"electrons_per_atom": 4.6, "centre_eV": -3.16, "lower_mark_eV": -6.7, "upper_mark_eV": -0.5}, "Cl 3p": {"electrons_per_atom": 5.1, "centre_eV": -3.54, "lower_mark_eV": -6.9, "upper_mark_eV": -1.9}}, "shares_within_0.3_eV_of_the_valence_band_top_percent": {"C 2p": 95, "O 2p": 3, "Cl 3p": 1, "the rest": 1}, "shares_within_0.3_eV_of_the_conduction_band_bottom_percent": {"C 2p": 81, "O 2p": 14, "Cl 3p": 1, "the rest": 3}, "shares_of_the_highest_filled_state_percent": {"C 2p": 97, "O 2p": 1, "Cl 3p": 1, "the rest": 1}, "shares_of_the_lowest_empty_state_percent": {"C 2p": 81, "O 2p": 14, "Cl 3p": 1, "the rest": 3}}, "structure": {"cell": {"a": 11.837, "b": 7.906, "c": 7.394, "beta": 96.25}, "sites": [["C", "2a", 0, 0.0022, 0], ["C", "2a", 0.0212, 0.2855, 0.393], ["C", "2a", 0.0433, 0.4159, 0.8279], ["C", "2a", 0.1158, 0.0076, 0.0673], ["C", "2a", 0.1378, 0.2811, 0.4676], ["C", "2a", 0.1572, 0.421, 0.9037], ["C", "2a", 0.1833, 0.1312, 0.5506], ["C", "2a", 0.2045, 0.4295, 0.4677], ["C", "2a", 0.4667, 0.0911, 0.395], ["C", "2a", 0.5123, 0.0656, 0.9465], ["C", "2a", 0.5326, 0.2341, 0.435], ["C", "2a", 0.6215, 0.0825, 0.0345], ["C", "2a", 0.642, 0.2228, 0.5287], ["C", "2a", 0.6853, 0.0614, 0.5761], ["C", "2a", 0.7071, 0.3759, 0.5697], ["C", "2a", 0.8035, 0.3898, 0.6836], ["C", "2a", 0.8633, 0.447, 0.2052], ["C", "2a", 0.9543, 0.1397, 0.4128], ["C", "2a", 0.9762, 0.4406, 0.3145], ["H", "2a", 0.0102, 0.2974, 0.7712], ["H", "2a", 0.1503, 0.1202, 0.1365], ["H", "2a", 0.2073, 0.3063, 0.9069], ["H", "2a", 0.2719, 0.131, 0.607], ["H", "2a", 0.2929, 0.4236, 0.5255], ["H", "2a", 0.382, 0.1009, 0.3238], ["H", "2a", 0.4989, 0.3577, 0.394], ["H", "2a", 0.6571, 0.2058, 0.0694], ["H", "2a", 0.6749, 0.4902, 0.5], ["H", "2a", 0.7707, 0.0472, 0.6436], ["H", "2a", 0.8376, 0.2826, 0.7627], ["H", "2a", 0.8654, 0.1425, 0.3614], ["H", "2a", 0.9461, 0.1101, 0.0204], ["O", "2a", 0.8228, 0.3191, 0.1276], ["Cl", "2a", 0.4321, 0.248, 0.9004]], "relaxed_in": "r²SCAN+rVV10", "starting_structure": "a measured one from the Crystallography Open Database"}, "ground_state": {"method": "r²SCAN+rVV10", "program": "our DFT code", "energy_above_hull_meV_per_atom": 203, "magnetic_order": "none"}, "notes_on_the_results": {"notes": ["The remaining notes are on the crystal's structure and ground state.", "Its volume ends 9% smaller than in the measured structure from which it began. The calculation leaves out thermal and zero-point expansion."]}, "run_times": {"this_property": ["Our DFT code, r²SCAN+rVV10 single point with density of states (68 atoms, 48 k-points, 280-point k-mesh for the density of states): 5.5 min on 16 vCPUs (Intel Xeon)."]}}